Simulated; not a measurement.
{"formula": "Bi2MgO6", "space_group": "P4_2/mnm", "property": "a calculation that gave no result", "of": {"calculation": "band gap's change with temperature"}, "method": {"name": "the non-adiabatic theory of Allen, Heine and Cardona, with r²SCAN's electrons and harmonic phonons from displaced atoms in a supercell", "program": "dft"}, "notes": ["The remaining notes are on the crystal's structure and ground state.", "The ground state's two gaps alone don't show whether spin–orbit coupling has inverted the bands."], "caution": "The crystal's structure or ground state is in some doubt; see the notes after the results.", "structure": {"cell": {"a": 4.843, "c": 9.762}, "sites": [["Bi", "4e", 0, 0, 0.333], ["Mg", "2a", 0, 0, 0], ["O", "4f", 0.3035, 0.3035, 0], ["O", "8j", 0.3075, 0.3075, 0.3344]], "relaxed_in": "r²SCAN", "starting_structure": "a calculated one from the Materials Project"}, "ground_state": {"method": "r²SCAN", "program": "dft", "energy_above_hull_meV_per_atom": 14, "magnetic_order": "none"}, "notes_on_the_results": {"notes": ["The long polar waves need the crystal's Born charges, which couldn't be had. In r²SCAN the least direct gap is under 0.3 eV, which is too small for us to rely on the response to a field.", "The remaining notes are on the crystal's structure and ground state.", "In r²SCAN, a gap as narrow as this crystal's is often half the real one, or less."]}, "run_times": {"this_calculation": ["r²SCAN DFPT permittivity and Born charges with their ground state (18 atoms, 192 k-points, 1,568-point k-mesh for the field's response in a reduced basis): 7.8 min on 16 vCPUs (Intel Xeon).", "The learned potential PET-OMAD, relaxation, and quasi-harmonic phonons in supercells (18-atom unit cell): 2.2 min on 4 vCPUs (Intel Xeon).", "r²SCAN single point, 7 runs (18 atoms, 192 k-points): 6 to 17 s each on 4 vCPUs, summing to 78 s.", "r²SCAN single point with band energies, 7 runs (18 atoms): from 11 s to 46 s (both of those: 192 k-points, bands at 121 k-points) on 16 vCPUs, summing to 2.1 min.", "The learned potential PET-MAD, relaxation, and quasi-harmonic phonons in supercells (18-atom unit cell): 3.4 min on 4 vCPUs (AMD EPYC).", "Together these used 3.1 vCPU-hours."]}}